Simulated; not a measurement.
{"material": "amorphous SiO₂/largely crystalline HfO₂ with an oxide layer of 50% Ga and 50% Y", "family": "dipole layers between amorphous silica and largely crystalline hafnia", "design": {"dopant": "Ga", "codopant": "Y", "share": 50}, "added_cations_1e14_per_cm2": {"Ga": 3.63, "Y": 3.63}, "method": "Learned potentials made this structure. NEP89 quenched the two films, and PET-MAD relaxed them, and then, with every mass set to 25 u, melted the middle of the stack at 5000 K, held it at 3200 K for 4.5 ps, cooled it to 1400 K in 9 ps and then to 100 K, and relaxed it. r²SCAN at 500 eV (PAW, Γ point, dipole correction) then relaxed it for up to 12 steps, towards 0.12 eV/Å. Atoms tagged 0 stayed where the potentials put them, and those tagged 2 moved as one body. The undoped stacks' and crystalline oxides' values were calculated beforehand in the DFT code, with the same PAW files. A threshold shift is the vacuum step of a blank, which is the same stack with a layer of HfO₂, less this stack's.", "check_against_measurements": "This method missed its check: for six elements, differences between mean shifts were 0.32 V off, where 0.25 was allowed and predicting no change gives 0.44. That supports a large change's direction, and not its size. The other quantities are unchecked. No measured shift was compared for Ga. Measured with Y alone, in other stacks: −0.14 V for 0.1 nm of its oxide, and −0.22 V for 0.7 nm (Zheng et al., IEEE Transactions on Electron Devices, 2022).", "limits": "There is no silicon channel, gate metal or fixed charge, and the layer was put at the interface by hand. The potentials have no explicit long-range electrostatics. PET-MAD's energies favour large dipoles more than r²SCAN's do, so it probably exaggerates differences between layers. The slab's free faces can set its gap. The melt's height is fixed by an assumed volume for each oxide, which the added thickness mostly repeats.", "note": "This is one small glass. Its step scatters from glass to glass by 0.6 to 1.2 V, depending on the layer, so only the mean of many is a prediction. A state's shares are as the DFT code divides it among the atoms, and another division would give other shares.", "zero_of_the_shifts": "The blank only adds HfO₂ to HfO₂, which should shift nothing, yet its vacuum step lies 0.26 ± 0.05 V from that of the stack with no layer, for an unknown cause. So the zero of these shifts is unsure by about that much, and those from the blank were mostly more negative than the measured ones. This layer's mean shift is negative from the blank and positive from the stack with no layer, so the calculation doesn't show which way it moves a threshold.", "threshold_shift_of_all_cells_V": {"mean": -0.249, "standard_error": 0.071, "cells": 126, "mean_from_the_stack_with_no_layer": 0.009}, "r2SCAN": {"vacuum_step_hafnia_less_silica_eV": -1.875, "slab_gap_eV": 4.207, "highest_filled_state_shares": {"Si": 0.02, "O": 0.94, "Hf": 0.0, "Y": 0.0, "Ga": 0.04}, "lowest_empty_state_shares": {"Si": 0.0, "O": 0.39, "Hf": 0.61, "Y": 0.0, "Ga": 0.0}, "threshold_shift_V": 0.634, "largest_force_left_eV_per_angstrom": 0.091, "dopants": {"Ga": {"effective_coordination_number": 3.7, "oxygen_bond_angstrom": 1.815, "share_of_its_oxygens_on_Si": 0.57, "share_of_its_oxygens_on_Hf": 0.29}, "Y": {"effective_coordination_number": 5.76, "oxygen_bond_angstrom": 2.295, "share_of_its_oxygens_on_Si": 0.48, "share_of_its_oxygens_on_Hf": 0.52}}, "Si_O_Si_bridges": 41, "oxygens_on_one_Si": 14, "O_O_bonds": 0}, "structure_from_the_learned_potentials": {"cell_angstrom": [10.5, 10.5, 29.0], "elements": "Si Si O O O O Si Si O Si Si Si O O Si O O O O O Si Si Si O Si Si O O Si Si O Si O O O O O Si Si O O O O O O O O O O O Si O Si O O O Si O O O Si O O O O O O O O Si Si O O O O O Hf Hf Hf O O O Hf O O O O O Hf O Hf O Hf O O O O Hf O O Hf O Hf Hf Hf O O Hf Hf O Hf O O O O O Hf O O O O O Hf Hf Hf O Hf O Hf O O O O O O Hf O O O O O Hf O Hf O O Y O Ga O Ga Ga Y Ga O Y O O O O Y O O O", "tags": "11101110100010000010101010011111000100001110011001001010010111100110010111211111121212222121212112221222111211222212111221212112221111222222112111111111111111111111", "positions_angstrom": [[1.135, 9.246, 14.785], [8.258, 0.917, 9.252], [2.011, 5.769, 9.612], [2.651, 1.291, 7.252], [1.956, 9.608, 16.107], [5.741, 5.873, 14.909], [3.538, 9.869, 12.987], [8.625, 1.405, 6.142], [7.321, 3.716, 14.904], [2.862, 2.906, 7.182], [1.826, 6.92, 8.535], [10.411, 3.842, 6.093], [3.515, 9.535, 11.375], [6.499, 3.457, 7.416], [7.624, 4.631, 7.46], [4.256, 3.054, 6.261], [7.015, 5.874, 6.636], [8.949, 10.359, 5.72], [2.892, 5.724, 13.611], [7.37, 8.236, 5.594], [7.969, 2.36, 11.776], [3.783, 0.12, 7.289], [2.263, 4.205, 9.862], [3.461, 9.398, 6.258], [7.274, 5.363, 14.923], [7.291, 8.768, 8.8], [8.755, 1.414, 7.786], [6.43, 1.209, 14.718], [3.38, 2.273, 14.394], [7.864, 6.06, 10.241], [6.606, 2.895, 12.497], [2.289, 4.512, 12.699], [2.096, 7.242, 5.389], [6.136, 8.044, 7.91], [7.091, 1.838, 5.656], [8.02, 6.257, 13.828], [9.135, 4.276, 7.005], [0.604, 6.722, 5.876], [6.324, 7.329, 6.447], [3.176, 3.6, 8.641], [0.72, 1.262, 12.649], [7.622, 2.057, 10.22], [9.141, 3.48, 11.765], [7.843, 4.937, 9.023], [9.776, 2.42, 5.51], [7.65, 7.708, 9.98], [1.809, 8.309, 9.461], [1.421, 3.504, 6.676], [3.222, 7.095, 7.712], [9.436, 5.84, 10.71], [3.409, 7.758, 6.234], [8.639, 8.682, 7.841], [6.344, 2.65, 14.062], [4.869, 7.239, 5.725], [1.775, 0.438, 10.023], [10.0, 7.893, 5.611], [8.78, 8.806, 6.193], [6.729, 5.837, 11.345], [7.026, 10.352, 9.048], [8.458, 1.162, 12.736], [10.226, 4.506, 11.18], [0.769, 4.943, 12.336], [0.702, 3.665, 10.094], [5.224, 0.85, 7.065], [3.758, 9.966, 8.75], [3.621, 0.9, 13.584], [3.043, 4.134, 11.294], [0.204, 5.249, 5.256], [0.657, 6.54, 7.494], [2.688, 9.639, 9.921], [5.748, 2.313, 6.544], [9.472, 0.248, 10.047], [3.665, 5.922, 19.921], [3.255, 7.964, 18.588], [7.875, 2.429, 23.739], [3.11, 2.435, 15.985], [7.46, 5.975, 18.254], [4.733, 4.206, 19.593], [4.907, 7.551, 19.641], [7.197, 9.324, 16.13], [8.598, 7.77, 17.883], [2.625, 5.934, 23.733], [9.936, 7.721, 19.56], [10.316, 2.432, 23.682], [0.682, 0.634, 18.052], [7.877, 5.928, 23.734], [2.618, 9.433, 23.736], [10.27, 7.684, 21.725], [9.021, 7.681, 23.312], [0.764, 7.606, 18.04], [6.434, 9.429, 22.211], [6.03, 0.813, 18.064], [9.022, 0.678, 23.314], [0.905, 5.835, 20.014], [7.548, 4.175, 21.922], [6.211, 5.871, 20.03], [8.758, 9.414, 19.767], [3.768, 0.68, 23.312], [5.02, 0.679, 21.727], [7.55, 0.676, 21.926], [9.796, 3.969, 16.228], [5.021, 7.678, 21.725], [3.768, 7.682, 23.309], [3.771, 4.181, 23.313], [9.944, 0.654, 19.607], [7.491, 8.763, 13.567], [6.108, 7.538, 18.062], [1.185, 5.934, 22.206], [7.316, 9.476, 18.151], [8.822, 2.413, 19.918], [6.435, 5.928, 22.21], [7.549, 7.68, 21.924], [5.02, 4.179, 21.729], [10.272, 0.68, 21.726], [0.852, 9.397, 20.023], [10.317, 5.933, 23.679], [2.228, 6.121, 18.427], [5.89, 9.426, 19.946], [6.18, 2.508, 20.068], [2.298, 7.684, 21.918], [2.3, 0.683, 21.92], [8.499, 0.724, 18.054], [6.434, 2.426, 22.212], [7.394, 2.361, 18.465], [1.182, 9.433, 22.206], [0.86, 2.474, 20.04], [4.813, 0.809, 19.635], [10.313, 9.433, 23.681], [1.185, 2.432, 22.208], [2.623, 2.433, 23.738], [5.973, 4.255, 17.88], [8.889, 5.91, 19.67], [0.622, 4.092, 17.816], [3.307, 4.333, 18.076], [5.059, 9.429, 23.679], [9.022, 4.177, 23.309], [5.065, 2.429, 23.686], [5.067, 5.933, 23.685], [7.87, 9.429, 23.744], [2.299, 4.182, 21.922], [2.73, 6.152, 16.393], [10.051, 4.095, 19.613], [10.271, 4.178, 21.723], [1.844, 9.432, 18.078], [8.564, 3.979, 17.982], [4.882, 9.153, 13.607], [2.184, 2.303, 18.125], [2.131, 9.266, 13.514], [9.9, 1.18, 13.89], [0.574, 7.71, 14.849], [6.444, 9.929, 14.502], [0.355, 0.787, 11.011], [8.807, 8.01, 15.162], [1.653, 6.238, 14.909], [2.312, 3.201, 13.64], [4.266, 4.61, 16.108], [0.285, 5.095, 15.113], [8.152, 5.735, 16.253], [9.87, 2.287, 15.338], [4.804, 3.181, 14.326], [6.176, 7.156, 12.905], [3.692, 2.484, 19.758], [10.172, 9.964, 14.648], [3.283, 0.221, 18.576]]}, "structure_after_r2SCAN": {"cell_angstrom": [10.5, 10.5, 29.0], "elements": "Si Si O O O O Si Si O Si Si Si O O Si O O O O O Si Si Si O Si Si O O Si Si O Si O O O O O Si Si O O O O O O O O O O O Si O Si O O O Si O O O Si O O O O O O O O Si Si O O O O O Hf Hf Hf O O O Hf O O O O O Hf O Hf O Hf O O O O Hf O O Hf O Hf Hf Hf O O Hf Hf O Hf O O O O O Hf O O O O O Hf Hf Hf O Hf O Hf O O O O O O Hf O O O O O Hf O Hf O O Y O Ga O Ga Ga Y Ga O Y O O O O Y O O O", "tags": "11101110100010000010101010011111000100001110011001001010010111100110010111211111121212222121212112221222111211222212111221212112221111222222112111111111111111111111", "positions_angstrom": [[0.85, 8.58, 14.586], [8.284, 0.878, 9.231], [2.032, 5.786, 9.629], [2.651, 1.291, 7.252], [1.633, 8.888, 15.946], [5.494, 5.23, 14.896], [3.312, 9.3, 12.928], [8.625, 1.405, 6.142], [7.117, 3.085, 14.924], [2.862, 2.906, 7.182], [1.826, 6.92, 8.535], [10.411, 3.842, 6.093], [3.433, 9.172, 11.307], [6.499, 3.457, 7.416], [7.624, 4.631, 7.46], [4.256, 3.054, 6.261], [7.015, 5.874, 6.636], [8.949, 10.359, 5.72], [2.829, 5.078, 13.809], [7.37, 8.236, 5.594], [7.958, 2.202, 11.769], [3.783, 0.12, 7.289], [2.22, 4.204, 9.826], [3.461, 9.398, 6.258], [7.021, 4.735, 14.87], [7.291, 8.768, 8.8], [8.755, 1.414, 7.786], [6.302, 0.598, 14.46], [3.126, 1.723, 14.215], [7.82, 6.044, 10.231], [6.527, 2.606, 12.471], [2.23, 4.108, 12.645], [2.096, 7.242, 5.389], [6.136, 8.044, 7.91], [7.091, 1.838, 5.656], [7.73, 5.613, 13.745], [9.135, 4.276, 7.005], [0.604, 6.722, 5.876], [6.324, 7.329, 6.447], [3.176, 3.6, 8.641], [0.61, 0.566, 12.8], [7.682, 2.033, 10.187], [9.142, 3.312, 11.846], [7.843, 4.937, 9.023], [9.776, 2.42, 5.51], [7.677, 7.679, 9.954], [1.714, 8.331, 9.37], [1.421, 3.504, 6.676], [3.222, 7.095, 7.712], [9.332, 5.746, 10.857], [3.409, 7.758, 6.234], [8.639, 8.682, 7.841], [6.165, 2.089, 13.96], [4.869, 7.239, 5.725], [1.818, 0.388, 10.155], [10.0, 7.893, 5.611], [8.78, 8.806, 6.193], [6.57, 5.737, 11.177], [7.026, 10.352, 9.048], [8.404, 0.909, 12.61], [10.157, 4.402, 11.221], [0.759, 4.749, 12.373], [0.648, 3.697, 10.061], [5.224, 0.85, 7.065], [3.758, 9.966, 8.75], [3.402, 0.29, 13.569], [3.029, 4.042, 11.233], [0.204, 5.249, 5.256], [0.657, 6.54, 7.494], [2.671, 9.57, 9.885], [5.748, 2.313, 6.544], [9.488, 0.14, 9.978], [3.259, 5.214, 19.792], [2.816, 7.296, 18.541], [7.425, 1.726, 23.592], [2.709, 1.944, 15.759], [7.059, 5.285, 18.141], [4.33, 3.508, 19.429], [4.491, 6.852, 19.496], [6.864, 8.677, 16.033], [8.176, 7.098, 17.796], [2.175, 5.231, 23.586], [9.526, 7.037, 19.42], [9.867, 1.729, 23.535], [0.293, -0.066, 17.89], [7.427, 5.225, 23.587], [2.168, 8.73, 23.589], [9.82, 6.982, 21.578], [8.572, 6.978, 23.165], [0.34, 6.919, 17.887], [5.985, 8.726, 22.064], [5.631, 0.132, 17.916], [8.572, -0.025, 23.167], [0.472, 5.16, 19.902], [7.098, 3.473, 21.775], [5.799, 5.175, 19.897], [8.348, 8.739, 19.655], [3.319, -0.022, 23.165], [4.571, -0.024, 21.58], [7.1, -0.026, 21.779], [9.435, 3.342, 16.125], [4.571, 6.976, 21.578], [3.319, 6.979, 23.162], [3.321, 3.478, 23.166], [9.555, -0.034, 19.45], [7.226, 8.156, 13.489], [5.681, 6.825, 17.909], [0.735, 5.231, 22.059], [6.917, 8.789, 18.053], [8.406, 1.716, 19.79], [5.985, 5.225, 22.064], [7.099, 6.978, 21.777], [4.571, 3.477, 21.582], [9.822, -0.022, 21.579], [0.438, 8.71, 19.874], [9.868, 5.23, 23.532], [1.809, 5.419, 18.329], [5.472, 8.729, 19.802], [5.763, 1.808, 19.917], [1.849, 6.982, 21.77], [1.85, -0.019, 21.773], [8.105, 0.029, 17.925], [5.984, 1.724, 22.065], [7.008, 1.672, 18.327], [0.732, 8.731, 22.06], [0.444, 1.772, 19.879], [4.396, 0.117, 19.47], [9.863, 8.731, 23.534], [0.736, 1.73, 22.062], [2.174, 1.73, 23.59], [5.6, 3.592, 17.738], [8.473, 5.221, 19.552], [0.252, 3.485, 17.725], [2.924, 3.658, 17.922], [4.61, 8.726, 23.532], [8.572, 3.475, 23.162], [4.616, 1.726, 23.538], [4.618, 5.23, 23.538], [7.42, 8.727, 23.597], [1.85, 3.48, 21.775], [2.359, 5.586, 16.356], [9.634, 3.408, 19.481], [9.822, 3.476, 21.576], [1.452, 8.738, 17.917], [8.182, 3.296, 17.869], [4.61, 8.537, 13.581], [1.783, 1.635, 17.935], [1.907, 8.614, 13.355], [9.674, 0.575, 13.896], [0.264, 7.048, 14.609], [6.163, 9.312, 14.426], [0.314, 0.448, 11.088], [8.523, 7.383, 15.048], [1.33, 5.605, 14.848], [2.202, 2.618, 13.248], [3.891, 4.053, 15.961], [0.051, 4.367, 15.022], [7.916, 5.124, 16.175], [9.602, 1.602, 15.386], [4.606, 2.546, 14.242], [5.855, 6.583, 12.905], [3.278, 1.789, 19.575], [9.877, 9.302, 14.522], [2.888, -0.45, 18.376]]}, "run_times": ["melt and quench of 2 cells with the learned potential PET-MAD, 64 runs (164 atoms): 1,965 to 5,488 s each on 4 vCPUs (AMD EPYC, Intel Xeon).", "r²SCAN relaxation, 127 runs (164 atoms): 103 to 983 s each on 16 vCPUs (AMD EPYC, Intel Xeon).", "HSE06 single point, 4 runs (164 atoms): 441 to 606 s each on 16 vCPUs (AMD EPYC)."]}